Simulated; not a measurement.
{"formula": "TiFeCoSi", "space_group": "F-43m", "property": "magnetic moments under pressure", "method": {"name": "r²SCAN, from cells of slightly less and more volume with the shape and atoms relaxed, at 0 K", "program": "dft", "known_error": "In our tests of r²SCAN on three strongly magnetic metals, the net moment's fall with pressure was within 12% of the measured one in two of them, but three times too small in YFe₂, and in 29 crystals whose d ln m/d ln V was 1 or more, another meta-GGA found no magnetic order in half, and typically differed by a factor of two in the rest."}, "notes": ["The remaining notes are on the crystal's structure and ground state.", "r²SCAN puts the magnetic metals Cr, Fe and Co too low in energy beside many of their compounds, so one that has been made can seem unstable, most of all where that element is among its competing phases.", "r²SCAN can give a metal moments that are too large, or that the real one lacks, and can choose the wrong order."], "caution": "The crystal's structure or ground state is in some doubt; see the notes after the results.", "values": {"log_moment_slope_with_log_volume": 2.31, "hydrostatic_bulk_modulus_GPa": 209}, "structure": {"cell": {"a": 5.703}, "sites": [["Ti", "4a", 0, 0, 0], ["Fe", "4c", 0.25, 0.25, 0.25], ["Co", "4d", 0.75, 0.75, 0.75], ["Si", "4b", 0.5, 0.5, 0.5]], "relaxed_in": "r²SCAN", "starting_structure": "a calculated one from the Materials Project"}, "ground_state": {"method": "r²SCAN", "program": "dft", "energy_above_hull_meV_per_atom": 37, "magnetic_order": "antiferromagnetic"}, "notes_on_the_results": {"notes": ["With 2% less and more volume (steps of 0.02 in ln V), and the shape and atoms relaxed, in the same magnetic order, the pressure changes by +4.38 and −3.96 GPa, which is a bulk modulus of 209 GPa.", "The integral of the spin density's size, which is 0.62 μB per atom, changes by −4.48% when squeezed and by +4.77% when stretched, so d ln m/d ln V is 2.31.", "The remaining notes are on the crystal's structure and ground state.", "In its magnetic order, a distortion strains the crystal by up to 2.4%, which is averaged out in the structure that is given."]}, "run_times": {"this_property": ["r²SCAN relaxation in a fixed cell, 5 runs (8 atoms, 864 k-points, spin-polarised, 1 step): 18 to 26 s each on 16 vCPUs (AMD EPYC), summing to 1.8 min."]}}